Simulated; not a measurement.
{"formula": "ZnVO3", "space_group": "P-1", "property": "electronic permittivity and Born charges", "method": {"name": "HSE06 perturbation theory, with the ions held, on the structure from r²SCAN+U (U = 1 eV on V), in its magnetic order", "program": "dft", "known_error": "In our tests of HSE06 on 15 magnetic insulators, beside four in which it gave no value or didn't finish, the electronic permittivity was typically 6% from the measured one, and no crystal's mean error was much over 10%, except in two compounds of Eu, whose values were 20 and 51% too high."}, "notes": ["The indices and the reflectance, at normal incidence, hold well below the gap and above the vibrations, and the polarisability is by Clausius and Mossotti's relation. A single permittivity is a mean over directions, and the single index and the reflectance follow from the mean electronic permittivity. The principal indices are listed lowest first, and the birefringence is their spread.", "Tensors have x along a and y in the plane of a and b, and a Born tensor is that of the atom at its site's listed position, with a row for each direction of the field. An element's sites are numbered in the structure's order.", "The structure's stability wasn't tested in HSE06.", "The remaining notes are on the crystal's structure and ground state.", "r²SCAN+U can choose the wrong magnetic order, or give one to a crystal that really has none.", "A U can give moments to a compound with one d electron that really has none, as it does the metal SrVO₃, and VO₂, whose ions really pair.", "With a U, an order of the d orbitals can distort a crystal far more than it really does."], "caution": "Some of these results are doubtful; see the notes after them.", "values": {"electronic_permittivity": 4.97, "refractive_index": 2.23, "principal_refractive_indices": [2.068, 2.229, 2.383], "birefringence": 0.315, "reflectance_below_the_gap": 0.145, "electronic_polarisability_Å3_per_formula_unit": 7.05, "electronic_permittivity_tensor": [[5.53, 0.24, 0.23], [0.24, 5.07, 0.11], [0.23, 0.11, 4.32]], "born_charges_e": [{"site": "Zn", "mean": 2.51, "tensor": [[2.56, 0.01, 0.12], [0.12, 2.22, 0.04], [-0.09, -0.05, 2.76]]}, {"site": "V", "mean": 4.66, "tensor": [[5.78, 0.39, 0.44], [0.23, 5.08, 0.21], [0.66, 0.31, 3.13]]}, {"site": "O1", "mean": -2.38, "tensor": [[-3.51, -0.47, -0.87], [-0.69, -1.92, 0.19], [-0.82, 0.27, -1.72]]}, {"site": "O2", "mean": -2.47, "tensor": [[-2.75, 0.52, -0.36], [0.59, -2.29, -0.59], [-0.29, -0.56, -2.36]]}, {"site": "O3", "mean": -2.33, "tensor": [[-2.08, -0.44, 0.67], [-0.24, -3.09, 0.14], [0.53, 0.04, -1.81]]}]}, "structure": {"cell": {"a": 4.925, "b": 5.081, "c": 5.422, "alpha": 96.04, "beta": 113.23, "gamma": 117.38}, "sites": [["Zn", "2i", 0.2326, 0.1368, 0.3906], ["V", "2i", 0.3058, 0.6642, 0.9563], ["O", "2i", 0.1335, 0.4384, 0.2168], ["O", "2i", 0.242, 0.2747, 0.754], ["O", "2i", 0.4864, 0.0783, 0.2212]], "relaxed_in": "r²SCAN+U (U = 1 eV on V)", "starting_structure": "a calculated one from the Open Quantum Materials Database"}, "ground_state": {"method": "r²SCAN+U", "program": "dft", "energy_above_hull_meV_per_atom": 16, "magnetic_order": "ferromagnetic", "kind_of_order_is_decided_in_this_method": false}, "notes_on_the_results": {"notes": ["Where the gap without exact exchange is narrow or closed, as it is here, HSE06's electronic permittivity can be far off.", "The remaining notes are on the crystal's structure and ground state.", "The crystal's relaxation began in space group R-3 with 10 atoms in the primitive cell, and didn't keep that symmetry.", "Another structure of this formula, one built by analogy with a form of MgVO₃, in space group Cmcm, lies 11 meV per atom below the crystal.", "The magnetic order is undecided, since the lowest states are too close to rank with confidence."]}, "run_times": {"this_property": ["HSE06 single point (10 atoms, 80 k-points, spin-polarised): 2.0 min on 16 vCPUs (AMD EPYC).", "HSE06 DFPT permittivity and Born charges with their ground state (10 atoms, 80 k-points, further k-points of its own for the field's response, spin-polarised): 5.2 min on 16 vCPUs (AMD EPYC).", "Together these used 1.9 vCPU-hours."]}}